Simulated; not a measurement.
{"formula": "HfZr3C3N", "space_group": "R3m", "property": "orbital make-up of the electronic states", "method": {"name": "r²SCAN, with Löwdin's projections of the states", "program": "our DFT code", "known_error": "In our tests on 61 crystals, our DFT code and VASP agreed within 0.05 eV on a centre and 1 point on a share nine times in ten, but another choice of orbitals often changes a share by 10 to 60% of itself, and typically moves a centre by 0.1 eV, or by 0.3 for an early metal's d and 0.7 for a metal's p."}, "notes": ["Our DFT code projects the states on free atoms' orbitals, made orthogonal by Löwdin's method, and our own script averages over energy, so counts and shares are approximate.", "A shell's centre is the mean energy of the middle 80% of its filled states, over all its element's atoms, and its marks are the means around their 10% and 90% points. Its count includes its share of the bonds, so a formally empty shell has one too.", "What a shell has below the lowest energy that is counted, as in the 2s bands of N, O and F, is left out, so its count can be short.", "Energies are from the Fermi level, and states are counted down to −12 eV. A shell may have gaps between its marks, so its centre is a mean and needn't be a level. Weight in a distant band can pull a mark far out, and the centre too.", "Densities of states are of both spins, and are converged to about 5%, except beside narrow peaks and in dips. Those at the Fermi level are averaged over about 0.1 eV, so beside a steep edge they take in its tail.", "The rest of the states lies in shells that aren't named, such as most elements' outer s, or in no orbital, as between the atoms. Most metals' empty p shells aren't projected on, so their neighbours' counts and shares take in part of that weight.", "These states are calculated without spin–orbit coupling, which would split Hf 5d."], "structure": {"cell": {"a": 3.302, "c": 32.278}, "sites": [["Hf", "3a", 0, 0, 0], ["Zr", "3a", 0, 0, 0.2509], ["Zr", "3a", 0, 0, 0.4986], ["Zr", "3a", 0, 0, 0.7487], ["C", "3a", 0, 0, 0.1262], ["C", "3a", 0, 0, 0.3735], ["C", "3a", 0, 0, 0.6236], ["N", "3a", 0, 0, 0.8749]], "relaxed_in": "r²SCAN", "starting_structure": "a calculated one, made by putting other elements into a structure from the Materials Project or the Crystallography Open Database and relaxing it with the learned potential PET-OMat"}, "values": {"filled_shells": {"Hf 5d": {"electrons_per_atom": 2.8, "centre_eV": -4.03, "lower_mark_eV": -10.6, "upper_mark_eV": -1.8}, "Zr 4d": {"electrons_per_atom": 2.6, "centre_eV": -3.84, "lower_mark_eV": -8.6, "upper_mark_eV": -1.7}, "C 2p": {"electrons_per_atom": 3.3, "centre_eV": -3.19, "lower_mark_eV": -5.0, "upper_mark_eV": -1.8}, "N 2p": {"electrons_per_atom": 4.2, "centre_eV": -4.6, "lower_mark_eV": -5.8, "upper_mark_eV": -2.5}}, "states_at_the_fermi_level_per_eV_per_atom": 0.14, "mean_states_per_eV_per_atom_in_ranges_from_the_fermi_level": {"−1.5 to 0 eV": 0.13, "−0.3 to 0 eV": 0.12, "0 to 0.3 eV": 0.2, "0 to 1.5 eV": 0.28}, "shares_at_the_fermi_level_percent": {"Zr 4d": 52, "C 2p": 26, "Hf 5d": 13, "N 2p": 6, "the rest": 4}, "states_at_the_fermi_level_per_eV_per_atom_of_its_element": {"Hf 5d": 0.15, "Zr 4d": 0.2, "C 2p": 0.1, "N 2p": 0.071}}, "ground_state": {"method": "r²SCAN", "program": "our DFT code", "energy_above_hull_meV_per_atom": 6, "magnetic_order": "none"}, "notes_on_the_results": {"notes": ["Within 1.5 eV of the Fermi level the density of states, per eV and atom and averaged over about 0.1 eV, is highest (0.35) at +1.30 eV. Within 1.5 eV of the Fermi level it is lowest (0.11) at −0.45 eV."]}, "run_times": {"this_property": ["Our DFT code, r²SCAN single point with density of states (8 atoms, 12×12×12 k-mesh, 23×23×23 k-mesh for the density of states): 61 s on 16 vCPUs (AMD EPYC)."]}}